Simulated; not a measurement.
{"formula": "CrB4", "space_group": "Immm", "property": "plasma frequency and Fermi velocity", "method": {"name": "r²SCAN", "program": "The DFT code and BoltzTraP2 26.3.1", "known_error": "In our tests on 28 metals, its plasma frequencies missed the measured ones by 13% in the median and were mostly too high, most of all in the magnets Fe and FeSn, at 1.7 and 2.6 times the measured."}, "notes": ["BoltzTraP2 interpolated the bands from 2178 irreducible k-points. The sums over the Fermi surface are at 300 K, without spin–orbit coupling. The plasma frequency is Drude's, unscreened. All electrons are taken to have one mean free path λ, which isn't calculated. Correlations that make electrons heavier are left out.", "The remaining notes are on the crystal's structure and ground state.", "A real form can lie above another if it is made at high pressure or temperature. DFT can also misrank two forms, as r²SCAN puts rutile above anatase, and hcp Co above bcc.", "r²SCAN puts the magnetic metals Cr, Fe and Co too low in energy beside many of their compounds, so one that has been made can seem unstable, most of all where that element is among its competing phases."], "caution": "Some of these results are doubtful; see the notes after them.", "structure": {"cell": {"a": 2.85, "b": 4.731, "c": 5.46}, "sites": [["Cr", "2a", 0, 0, 0], ["B", "8l", 0, 0.1961, 0.3422]], "relaxed_in": "r²SCAN", "starting_structure": "a calculated one from the Materials Project"}, "values": {"plasma_frequency_eV": 2.46, "rms_fermi_velocity_1e5_m_per_s": 4.51, "resistivity_times_mean_free_path_1e-16_ohm_m2": 38.6, "lowest_plasma_frequency_eV": 1.39, "highest_plasma_frequency_eV": 3.11, "resistivity_times_mean_free_path_along_best_axis_1e-16_ohm_m2": 26.5, "resistivity_times_mean_free_path_along_worst_axis_1e-16_ohm_m2": 98.1}, "ground_state": {"method": "r²SCAN", "program": "dft", "energy_above_hull_meV_per_atom": 9, "magnetic_order": "none"}, "notes_on_the_results": {"notes": ["The plasma frequency is 3.11 eV along b, 2.55 along c and 1.39 along a, with a root mean square of 2.46.", "The resistivity times λ is 26.5 × 10⁻¹⁶ Ω m² along b, 33.7 along c and 98.1 along a, with a harmonic mean of 38.6.", "A check of the slopes at some points suggests that the interpolation makes the plasma frequency about 3% too low.", "The remaining notes are on the crystal's structure and ground state.", "The crystal lies 9 meV per atom above another structure of this formula, one from the Materials Project in space group Pnnm."]}, "run_times": {"this_property": ["r²SCAN single point with band energies, 4 runs (5 atoms, 1,215 k-points): from 6 s (bands at 356 k-points) to 9 s (bands at 832 k-points) on 4 vCPUs (AMD EPYC), summing to 29 s.", "r²SCAN single point with band energies (5 atoms, 1,215 k-points, bands at 2,178 k-points): 4 s on 16 vCPUs (AMD EPYC).", "BoltzTraP2, band interpolation and Boltzmann transport, 3 runs (5 atoms, 3 bands): from 7 s (356 irreducible k-points) to 26 s (2,178 irreducible k-points) on 4 vCPUs (AMD EPYC), summing to 40 s.", "Together these used 5.7 vCPU-minutes."]}}